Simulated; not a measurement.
{"formula": "MoPd12Sn3", "space_group": "P4/mmm", "property": "magnetic ground state among collinear orders", "method": {"name": "r²SCAN", "program": "dft", "known_error": "On metals with no moment on V to Ni or in an f shell in our tests, it told rightly whether a magnet has a net moment or is an antiferromagnet in 4 of 7, gave moments to 7 of 18 that have no magnetic order, and made weak magnets' moments several times too large. Its competing phases and elements may have used any of our builds. Put on one zero, their energies agreed within 0.13 meV per atom in nine of ten, but about one magnetic run in fifty ended in another state."}, "notes": ["The moments are spins alone, and a site's is that within a sphere whose radius is about 0.4 of its atom's shortest bond.", "The values with spin–orbit coupling rest on a further run, with no atom moved and the spins started along c. All the others leave it out.", "The polarisation is averaged over about 0.1 eV.", "r²SCAN can give a metal moments that are too large, or that the real one lacks, and can choose the wrong order."], "caution": "Some of these results are doubtful; see the notes after them.", "values": {"magnetic_order": "ferromagnetic", "kind_of_order_is_decided_in_this_method": false, "net_moment_μB_per_formula_unit": 1.32, "magnetisation_T": 0.061, "site_moments_μB": {"Mo": 1.09}, "spin_polarisation_at_fermi_level_percent": 52, "with_spin_orbit": {"sizes_of_spin_moments_μB": {"Mo": 1.08}, "net_spin_moment_μB_per_formula_unit": 1.34}, "without_it_on_the_same_k_points": {"sizes_of_spin_moments_μB": {"Mo": 1.09}, "net_spin_moment_μB_per_formula_unit": 1.36}, "list_of_orders": [{"order": "spins opposed in none of the Mo–Mo pairs at 3.97 Å and all at 15.95 Å", "energy_meV_per_magnetic_atom": -0.2}, {"order": "parallel spins", "energy_meV_per_magnetic_atom": 0}, {"order": "spins opposed in all of the Mo–Mo pairs at 3.97 Å and half at 15.95 Å", "energy_meV_per_magnetic_atom": 6.6}, {"order": "spins opposed in all of the Mo–Mo pairs at 3.97 Å and none at 15.95 Å", "energy_meV_per_magnetic_atom": 8.1}]}, "structure": {"cell": {"a": 3.975, "c": 15.951}, "sites": [["Mo", "1a", 0, 0, 0], ["Pd", "1c", 0.5, 0.5, 0], ["Pd", "1d", 0.5, 0.5, 0.5], ["Pd", "2h", 0.5, 0.5, 0.2456], ["Pd", "4i", 0, 0.5, 0.1187], ["Pd", "4i", 0, 0.5, 0.3734], ["Sn", "1b", 0, 0, 0.5], ["Sn", "2g", 0, 0, 0.2498]], "relaxed_in": "r²SCAN", "starting_structure": "a calculated one from the Alexandria database"}, "ground_state": {"method": "r²SCAN", "program": "dft", "energy_above_hull_meV_per_atom": 30}, "notes_on_the_results": {"notes": ["By their coarse meshes of k-points, the list's energies can be several meV off.", "The magnetic order is undecided, since the lowest states are too close to rank with confidence. One of them has opposed spins and no net moment, and the values are for another.", "No state is clearly lower than this one, of those found from eight collinear starts. The list's distances and energies, per Mo, are from rougher runs with fewer k-points, on the structure relaxed from parallel spins. With the full k-points, and relaxed only where that promised a gain, the best other state lies 0.2 meV per Mo lower. That is so slight that parallel spins are shown by convention. The list leaves out further states, from +9.0 up."]}}